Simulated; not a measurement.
{"formula": "CsGdMgSe3", "space_group": "Cmcm", "property": "refractive index and optical absorption", "method": {"name": "r²SCAN+rVV10 by independent particles, moved to HSE06's gap, without excitons, local fields, phonons or spin–orbit coupling", "program": "dft", "known_error": "We have no test on magnets, and in our tests on 54 other crystals with direct gaps over 1.2 eV, it missed the refractive index measured below the gap by 3% on average."}, "notes": ["In a magnet one shift for all transitions is crude, and those within an ion's own shell, which colour many such crystals, are missing. r²SCAN+rVV10 misplaces the f levels of Gd, so the transitions from or to them are unreliable.", "The onsets share the error of HSE06's gap. In our tests on 150 semiconductors to which it gave 1 to 4 eV, HSE06 missed the measured gap by 0.3 eV on average, and was up to about 1 eV too narrow in ionic ones.", "The remaining notes are on the crystal's structure and ground state.", "The gap in r²SCAN+rVV10 is typically 20 to 30% too narrow, by our tests.", "r²SCAN+rVV10 can choose the wrong magnetic order, or give one to a crystal that really has none."], "structure": {"cell": {"a": 4.265, "b": 15.756, "c": 11.214}, "sites": [["Cs", "4c", 0, 0.2608, 0.25], ["Gd", "4a", 0, 0, 0], ["Mg", "4c", 0, 0.5408, 0.25], ["Se", "4c", 0, 0.9468, 0.25], ["Se", "8f", 0, 0.3804, 0.5539]], "relaxed_in": "r²SCAN+rVV10", "starting_structure": "a calculated one from the Alexandria database"}, "values": {"refractive_index_at_long_wavelengths": 2.19, "electronic_permittivity": 4.79, "refractive_index_at_589_nm": 2.3, "refractive_index_at_589_nm_by_polarisation": {"along a": 2.35, "along b": 2.22, "along c": 2.32}, "birefringence_at_long_wavelengths": 0.097, "birefringence_at_589_nm": 0.13, "abbe_number": 14, "onset_of_direct_absorption_at_1_per_μm_eV": 3.46, "onset_above_band_gap_eV": 0.17, "onset_of_direct_absorption_at_10_per_μm_eV": 3.58, "direct_absorption_at_589_nm_per_μm": 0, "efficiency_of_an_ideal_solar_cell_0.5_μm_thick_by_direct_absorption_percent": 1.4}, "ground_state": {"method": "r²SCAN+rVV10", "program": "dft", "energy_above_hull_meV_per_atom": 14, "magnetic_order": "antiferromagnetic"}, "notes_on_the_results": {"notes": ["Every transition is moved up by 0.59 eV, which makes the least direct gap 3.37 eV, as in HSE06. The band gap in HSE06 is 3.28 eV, and without phonons nothing is absorbed between the two.", "The transition across r²SCAN+rVV10's least direct gap is forbidden or nearly so: its Kane energy 2|p|²/m is under 0.01 eV. The first transition at that point whose mean Kane energy is 1 eV or more lies 0.33 eV higher.", "The polarisations' onsets lie close together: their spread, from where one reaches 1 per μm to where all do, is 0.05 eV.", "Up to 10 eV, the mean ε₂, smoothed by 0.1 eV, has peaks of 5.3 at 4.7 eV, 5.4 at 5.3 eV and 7.9 at 6.8 eV."]}, "run_times": {"this_property": ["HSE06 single point with band energies (24 atoms, 12 k-points, bands at 7 k-points, spin-polarised): 95 s on 32 vCPUs (Intel Xeon).", "r²SCAN+rVV10 single point with independent-particle optics (24 atoms, 72 k-points, 349 bands, k·p interpolation between the k-points, spin-polarised): 3.5 min on 16 vCPUs (AMD EPYC).", "r²SCAN+rVV10 single point with independent-particle optics (24 atoms, 72 k-points, 1 k-point for the optics, 102 empty bands, spin-polarised): 3.5 min on 16 vCPUs (Intel Xeon).", "Together these used 2.7 vCPU-hours."]}}